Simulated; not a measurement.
{"stack_from_the_bottom_up": "Al-terminated CuAl2(110) | 3 atomic planes of N-terminated TiN(111) | Al-terminated CuAl2(110)", "subject": "The electrical resistance and the adhesion of a thin crystalline layer between two conductors, as at the floor of a via in a chip's wiring.", "series": ["Conductors on both sides of 3 atomic planes of N-terminated TiN(111) (what changes is the conductor, and with it the match of the lattices)", "Films of N-terminated TiN(111) between two crystals of Al-terminated CuAl2(110) (what changes is the film's thickness)"], "method": {"structure": "Plane-wave PAW r²SCAN in our DFT code, at 0 K, with a smooth cutoff centred on 510 eV and no spin–orbit coupling. The slab has 314 atoms and 144 Å², with vacuum beyond it and a dipole correction. Its crystals share one plane lattice, at which each bulk was relaxed along the normal. Each lead's outer planes keep that bulk's spacing, and the upper ones move as one block. The rest was relaxed with 8 k-points in the plane and 0.2 eV of Gaussian smearing, with spin. The candidate forms were ranked without spin, and only the lowest few were tried with it.", "search": "The learned potentials PET-MAD-XS and PET-MAD proposed forms, in 2,295 relaxations and short anneals. Those varied each crystal's translation and twin, and the number of each lead's atoms at its face (by whole formula units), which come from or go to its bulk. The first, independent searches ended 0.93 and 0.99 J/m² over PET-MAD's lowest, and others went on from their forms, so a lower one may well exist. r²SCAN relaxed 5 forms, one of them made from the same stack with a film of seven planes, by taking four out, and a further search followed. It held a compound lead's face at a fixed, higher count of atoms, in 6 separate runs on the same potentials, with 450 relaxations and anneals in all. Added atoms could reach further out by their own volume, but forms whose first layers mixed were set aside. One more start came from our earlier trials on this stack, with other seeds or settings. Searches like the first, with that room, went on from its lowest forms for 1,035 more. r²SCAN relaxed 24 new forms, and the lowest of all that kept both leads' crystals whole is given. The faces, their terminations and orientation, and the repeat were chosen, and not searched. The interfaces were kept sharp, so mixing and reaction weren't tried.", "resistance": "Landauer transmission at zero bias between two semi-infinite perfect crystals, from plane-wave PAW DFT in our DFT code, in r²SCAN, PBEsol and LDA, all on one structure. The junction's potential comes from a slab of 524 atoms, with about 15 Å or more of each crystal, k-points that span 38 Å or more, a Gaussian smearing of 0.1 eV and no search for lower electronic states. Each crystal's potential comes from a bulk run of its own. The plane waves fade out smoothly around 510 eV in r²SCAN, 480 eV in PBEsol and 510 eV in LDA. The conductance per area, G, is averaged over the electrons' energies at 300 K, with the atoms at rest, and is summed over 52 inequivalent k-points in r²SCAN, on a fixed mesh of 10×10. With G₁ and G₂ the perfect crystals' ballistic conductances, the specific resistance is 1/G − (1/G₁ + 1/G₂)/2, a formula that takes the arriving electrons' directions to be randomised. G is both spins' sum, as if they mixed freely in the crystals. 1 fΩ m² is 10⁻¹⁵ Ω m².", "adhesion": "The work of adhesion parts two materials. A bare lead is left with a perfect, pure face, for which any atoms come from or go to its bulk, and a film stays on its other side. Each half keeps the stack's plane lattice, and was shaken and relaxed by r²SCAN, with no search for reconstructions. The energies are single points with 12 k-points and 0.15 eV of smearing, extrapolated to none, each with a search for lower electronic states, which tries other magnetic orders in r²SCAN only. PBEsol and RPBE use r²SCAN's structures, scaled evenly to their own mean volume of the two leads."}, "checks_and_errors": {"resistance": "This method missed its lab check. On sharp joins of 27 pairs of elemental metals, the main method differed from the resistances measured in cold, mostly sputtered multilayers by a factor of 1.8 on average, with 16 too high, and several off by over threefold. A magnet counted by a quarter of the sum of its two spins' resistances. Without the 4 pairs that mix most in those samples the mean factor was 1.6. Where two pairs' measurements differ by over 75%, it ordered them rightly 83% of the time. Through a layer of h-BN it was many orders of magnitude under the one measurement, whose transferred sheet may not have been in clean contact. We found no usable measurement for a conducting liner, a residue or a compound's join. As a second code, SIESTA with TBtrans repeated 88 of our smaller junctions in PBEsol, on the same structures and by the same formula. Of those, 53 had a liner or residue, and 81 were drawn at random. It gave no result on 2 more. It hadn't finished 2 more. Our DFT code's whole resistance differed from SIESTA's by a median 1.9%, and by at most 17%.", "adhesion": "Works of adhesion missed our lab check, on 12 similar pairs, nearly all with Cu. Clean cells at 0 K differed from the measurements, most of which were made hot, by 99% of their size on average (10 too high).", "our_tests_of_these_stacks": "In 12 stacks, longer leads with refined k-points moved the resistance by under 4%, but by 9% through graphene. In eight, denser k-points moved the work by under 1%. Relaxing 4 Å more of each lead moved the work by up to 3%, and the resistance by up to 4% in six joins and by 5, 9 and 21% through three crystalline films. In 11 such stacks drawn at random, a search of twice the effort from another seed found a form over 0.01 J/m² lower once, by 0.08 J/m². The match matters more: Mo(001) | TiN(001) | Mo(001) had about three times the resistance and twice the adhesion with Mo[100] along TiN[110], atom for atom, as with their cube axes aligned, at 8:9 cells. ", "limits": "The film has no vacancies or grain boundaries, and its atoms are at rest, so it lacks a real film's own resistivity, and its resistance needn't rise with its thickness. A real liner is often amorphous, off its formula or oxidised. A small repeat has no widely spaced misfit dislocations, and fixes the crystals' orientation and strain."}, "layers_in_r²SCAN": {"lower CuAl2": {"crystal": "θ phase", "surface_cells": 7, "principal_strains_in_the_plane_percent": [0.9, 0.2], "strain_along_the_normal_percent": -0.4}, "TiN": {"crystal": "rock salt", "surface_cells": 19, "principal_strains_in_the_plane_percent": [-0.4, -1.8], "height_from_its_lowest_atom_to_its_highest_A": 2.93, "mean_and_largest_distance_of_an_atom_from_its_crystal's_site_A": [0.14, 0.25], "least_angle_between_its_closest_rows_of_metal_atoms_and_those_of_the_crystal_below_deg": 10}, "upper CuAl2": {"crystal": "θ phase", "surface_cells": 7, "principal_strains_in_the_plane_percent": [0.9, 0.2], "strain_along_the_normal_percent": -0.4, "least_angle_between_its_closest_rows_of_metal_atoms_and_those_of_the_crystal_below_deg": 10}, "atoms_added_to_the_lower_and_the_upper_lead's_perfect_face": [15, 18]}, "resistance": {"by_method": {"r²SCAN": {"specific_resistance_fOhm_m2": 6.94, "conductance_per_fOhm_m2": 0.1243, "perfect_crystal's_ballistic_conductance_per_fOhm_m2": 0.904, "percent_of_channels_reflected": 86.2, "specific_resistance_by_spin_fOhm_m2": {"up": 16.3, "down": 12.0}, "change_in_the_resistance_on_every_other_k_point_percent": -1.9}, "PBEsol": {"specific_resistance_fOhm_m2": 4.6, "conductance_per_fOhm_m2": 0.1762, "perfect_crystal's_ballistic_conductance_per_fOhm_m2": 0.929, "percent_of_channels_reflected": 81.0, "specific_resistance_by_spin_fOhm_m2": {"up": 9.19, "down": 9.19}, "change_in_the_resistance_on_every_other_k_point_percent": -2.3}, "LDA": {"specific_resistance_fOhm_m2": 4.51, "conductance_per_fOhm_m2": 0.1795, "perfect_crystal's_ballistic_conductance_per_fOhm_m2": 0.939, "percent_of_channels_reflected": 80.9, "specific_resistance_by_spin_fOhm_m2": {"up": 8.99, "down": 8.99}, "change_in_the_resistance_on_every_other_k_point_percent": -2.4}}, "range_across_methods_as_percent_of_their_mean": 45.5, "what_it_adds_to_a_via_of_10_by_10_nm_in_r²SCAN_ohm": 69.4}, "adhesion": {"lower CuAl2 | TiN": {"work_of_adhesion_J_m2": {"r²SCAN": 2.8, "PBEsol": 3.12, "RPBE": 1.81}, "work_functions_of_the_parted_faces_in_r²SCAN_eV": {"lower half": 4.39, "upper half": 6.6}}, "TiN | upper CuAl2": {"work_of_adhesion_J_m2": {"r²SCAN": 3.2, "PBEsol": 3.53, "RPBE": 2.11}, "work_functions_of_the_parted_faces_in_r²SCAN_eV": {"lower half": 7.05, "upper half": 4.39}}}, "other_low_forms": [{"r²SCAN_energy_over_the_given_form_J_m2": 0.008, "atoms_added_to_the_lower_and_the_upper_lead's_perfect_face": [15, 15], "r²SCAN_specific_resistance_fOhm_m2": 6.32, "doubts": ["Some of these results are doubtful; see the notes after them."], "notes_on_the_results": {"doubts": ["In r²SCAN: a crystal's potential in the slab strays from its bulk's by over 0.15 eV somewhere, so the slab may be too short."]}}], "with_copper_for_comparison": {"Cu(111) | 3 atomic planes of N-terminated TiN(111) | Cu(111)": {"specific_resistance_fOhm_m2": {"r²SCAN": 2.14, "PBEsol": 1.83, "LAK": 2.37}, "work_of_adhesion_J_m2": {"r²SCAN": 3.61, "PBEsol": 3.61, "RPBE": 2.35}}}, "bonds_and_charges_in_r²SCAN": {"lower CuAl2 | TiN": {"spacing_of_the_two_first_layers_A": 1.01, "their_ranges_of_heights_A": [0.07, 0.25], "pairs_of_the_two_materials": {"Al-N": {"shortest_A": 1.89, "within_2.3_A": {"per_nm2": 31.2, "mean_A": 1.96}}, "Al-Ti": {"shortest_A": 2.81, "within_3.19_A": {"per_nm2": 31.2, "mean_A": 2.89}}, "Cu-N": {"shortest_A": 3.02}}, "atoms_at_the_interface": {"lower CuAl2": {"Al": {"atoms": 15, "mean_hirshfeld_moment_muB": 0.0}}, "TiN": {"N": {"atoms": 19, "mean_hirshfeld_moment_muB": 0.0}}}}, "TiN | upper CuAl2": {"spacing_of_the_two_first_layers_A": 1.0, "their_ranges_of_heights_A": [0.31, 0.32], "pairs_of_the_two_materials": {"N-Al": {"shortest_A": 1.89, "within_2.3_A": {"per_nm2": 35.4, "mean_A": 1.97}}, "N-Cu": {"shortest_A": 2.38, "within_2.44_A": {"per_nm2": 0.7, "mean_A": 2.38}}, "Ti-Al": {"shortest_A": 2.77, "within_3.19_A": {"per_nm2": 35.4, "mean_A": 2.93}}, "Ti-Cu": {"shortest_A": 3.48}}, "atoms_at_the_interface": {"TiN": {"N": {"atoms": 19, "mean_hirshfeld_moment_muB": 0.0}}, "upper CuAl2": {"Al": {"atoms": 17, "mean_hirshfeld_moment_muB": 0.0}}}}, "the leads' deeper relaxed planes": {"lower CuAl2": {"Al": {"atoms": 28, "mean_hirshfeld_moment_muB": 0.0}, "Cu": {"atoms": 14, "mean_hirshfeld_moment_muB": 0.0}}, "upper CuAl2": {"Al": {"atoms": 28, "mean_hirshfeld_moment_muB": 0.0}, "Cu": {"atoms": 14, "mean_hirshfeld_moment_muB": 0.0}}}}, "notes": ["The given form has 15 atoms added to the lower CuAl2's perfect face and 18 atoms added to the upper CuAl2's perfect face. That takes diffusion, so a real interface needn't reach it. ", "In r²SCAN, PBEsol and LDA: a crystal's potential in the slab strays from its bulk's by over 0.15 eV somewhere, so the slab may be too short.", "In PBEsol and LDA: some or all of the moments that the run started with faded.", "The largest moment between the leads is 0.5 μB in r²SCAN, 0.0 μB in PBEsol and 0.0 μB in LDA.", "r²SCAN found moments of up to 0.5 μB in the stack, counting the slab's far faces. The other methods' single points lost them, so those moments may be an artefact of r²SCAN.", "The first layer of a lead with added atoms, whose spacing is given, ends at the widest gap in height that begins within 1 Å of its outermost atom."], "structure": {"about": "The relaxed slab. Its first 49 atoms and its next 49 are perfect crystal, which the lower and the upper lead continue.", "cell_A": [[12.8327, 0.0, 0.0], [-6.3203, 11.2337, 0.0], [0.0, 0.0, 40.0]], "atoms_A": [["Al", 5.407, 9.563, 10.725], ["Al", 10.852, 3.144, 10.725], ["Al", -2.856, 7.958, 10.725], ["Al", 2.589, 1.539, 10.725], ["Al", 1.713, 6.354, 10.725], ["Al", 0.838, 11.168, 10.725], ["Al", 6.283, 4.749, 10.725], ["Al", 2.673, 9.087, 9.372], ["Al", 8.118, 2.668, 9.372], ["Al", 7.243, 7.482, 9.372], ["Al", -0.145, 1.063, 9.372], ["Al", -1.02, 5.878, 9.372], ["Al", -1.896, 10.692, 9.372], ["Al", 3.549, 4.273, 9.372], ["Al", 9.892, 0.41, 9.372], ["Al", 9.016, 5.225, 9.372], ["Al", -4.692, 10.039, 9.372], ["Al", 0.753, 3.62, 9.372], ["Al", -0.122, 8.434, 9.372], ["Al", 5.322, 2.015, 9.372], ["Al", 4.447, 6.83, 9.372], ["Al", 0.838, 11.168, 8.019], ["Al", 6.283, 4.749, 8.019], ["Al", 5.407, 9.563, 8.019], ["Al", 10.852, 3.144, 8.019], ["Al", -2.856, 7.958, 8.019], ["Al", 2.589, 1.539, 8.019], ["Al", 1.713, 6.354, 8.019], ["Cu", 1.276, 8.761, 7.26], ["Cu", 6.72, 2.342, 7.26], ["Cu", 5.845, 7.156, 7.26], ["Cu", 11.29, 0.737, 7.26], ["Cu", -2.418, 5.551, 7.26], ["Cu", -3.294, 10.366, 7.26], ["Cu", 2.151, 3.946, 7.26], ["Cu", 3.56, 7.958, 7.26], ["Cu", 9.005, 1.539, 7.26], ["Cu", 8.13, 6.354, 7.26], ["Cu", -5.579, 11.168, 7.26], ["Cu", -0.134, 4.749, 7.26], ["Cu", -1.009, 9.563, 7.26], ["Cu", 4.436, 3.144, 7.26], ["Al", 3.122, 10.366, 6.5], ["Al", 8.567, 3.946, 6.5], ["Al", 7.692, 8.761, 6.5], ["Al", 0.304, 2.342, 6.5], ["Al", -0.571, 7.156, 6.5], ["Al", 4.873, 0.737, 6.5], ["Al", 3.998, 5.551, 6.5], ["Al", -1.907, 3.416, 29.63], ["Al", -2.783, 8.23, 29.63], ["Al", 2.662, 1.811, 29.63], ["Al", 1.787, 6.625, 29.63], ["Al", 7.231, 0.206, 29.63], ["Al", 6.356, 5.02, 29.63], ["Al", 5.481, 9.835, 29.63], ["Al", 0.826, 3.892, 30.983], ["Al", -0.049, 8.706, 30.983], ["Al", 5.396, 2.287, 30.983], ["Al", 4.52, 7.101, 30.983], ["Al", 9.965, 0.682, 30.983], ["Al", 9.09, 5.496, 30.983], ["Al", -4.618, 10.311, 30.983], ["Al", -0.072, 1.335, 30.983], ["Al", -0.947, 6.149, 30.983], ["Al", -1.823, 10.964, 30.983], ["Al", 3.622, 4.544, 30.983], ["Al", 2.747, 9.359, 30.983], ["Al", 8.192, 2.94, 30.983], ["Al", 7.316, 7.754, 30.983], ["Al", 2.662, 1.811, 32.336], ["Al", 1.787, 6.625, 32.336], ["Al", 7.231, 0.206, 32.336], ["Al", 6.356, 5.02, 32.336], ["Al", 5.481, 9.835, 32.336], ["Al", -1.907, 3.416, 32.336], ["Al", -2.783, 8.23, 32.336], ["Cu", -3.22, 10.637, 33.095], ["Cu", 2.224, 4.218, 33.095], ["Cu", 1.349, 9.032, 33.095], ["Cu", 6.794, 2.613, 33.095], ["Cu", 5.918, 7.428, 33.095], ["Cu", 11.363, 1.008, 33.095], ["Cu", -2.345, 5.823, 33.095], ["Cu", 0.815, 0.206, 33.095], ["Cu", -0.06, 5.02, 33.095], ["Cu", -0.936, 9.835, 33.095], ["Cu", 4.509, 3.416, 33.095], ["Cu", 3.634, 8.23, 33.095], ["Cu", 9.078, 1.811, 33.095], ["Cu", 8.203, 6.625, 33.095], ["Al", 0.377, 2.613, 33.855], ["Al", -0.498, 7.428, 33.855], ["Al", 4.947, 1.008, 33.855], ["Al", 4.071, 5.823, 33.855], ["Al", 3.196, 10.637, 33.855], ["Al", 8.641, 4.218, 33.855], ["Al", -5.067, 9.032, 33.855], ["N", 3.234, 0.256, 18.786], ["N", -5.814, 10.412, 18.932], ["N", 4.368, 9.155, 18.803], ["N", 1.768, 7.94, 18.942], ["N", -1.158, 6.667, 18.888], ["N", 9.016, 5.55, 18.778], ["N", 6.301, 4.466, 18.945], ["N", 3.712, 3.206, 18.927], ["N", 0.811, 1.971, 18.865], ["N", 11.0, 0.847, 18.812], ["N", 1.994, 10.885, 18.725], ["N", -0.773, 9.783, 18.919], ["N", -3.328, 8.496, 18.894], ["N", 6.612, 7.259, 18.919], ["N", 3.999, 6.136, 18.699], ["N", 1.244, 5.129, 18.893], ["N", -1.42, 3.808, 18.821], ["N", 8.786, 2.64, 18.917], ["N", 5.86, 1.325, 18.798], ["Ti", 4.932, 0.111, 20.207], ["Ti", -4.18, 9.986, 20.058], ["Ti", 6.181, 8.903, 20.072], ["Ti", 3.41, 7.676, 20.186], ["Ti", 0.551, 6.695, 20.111], ["Ti", -2.096, 5.332, 20.173], ["Ti", 7.981, 4.144, 20.026], ["Ti", 5.414, 2.901, 20.147], ["Ti", 2.521, 1.981, 20.038], ["Ti", -0.247, 0.697, 20.26], ["Ti", 3.727, 10.782, 20.234], ["Ti", 0.913, 9.432, 20.076], ["Ti", -1.591, 8.306, 20.089], ["Ti", 8.344, 7.256, 20.079], ["Ti", 5.563, 5.967, 20.193], ["Ti", 2.94, 4.77, 20.088], ["Ti", 0.35, 3.644, 20.054], ["Ti", 10.445, 2.35, 20.266], ["Ti", 7.524, 1.307, 20.097], ["N", 4.174, 1.633, 21.388], ["N", 1.497, 0.454, 21.455], ["N", 5.387, 10.387, 21.378], ["N", 2.69, 9.35, 21.529], ["N", -0.059, 8.143, 21.632], ["N", -2.76, 6.97, 21.465], ["N", 7.365, 5.747, 21.473], ["N", 4.621, 4.591, 21.579], ["N", 1.923, 3.422, 21.488], ["N", -0.684, 2.358, 21.484], ["N", 9.221, 1.022, 21.394], ["N", 0.326, 11.005, 21.319], ["N", -2.424, 9.906, 21.451], ["N", 7.722, 8.746, 21.605], ["N", 5.042, 7.514, 21.557], ["N", 2.325, 6.392, 21.515], ["N", -0.404, 5.239, 21.477], ["N", 9.714, 4.001, 21.588], ["N", 7.085, 2.901, 21.393], ["Al", 2.268, 6.423, 17.866], ["Al", -2.411, 9.816, 17.865], ["Al", -2.776, 6.956, 17.855], ["Al", 5.462, 10.518, 17.861], ["Al", 7.27, 5.803, 17.865], ["Al", 6.728, 2.336, 16.066], ["Al", 2.638, 9.255, 17.828], ["Cu", 2.539, 1.563, 15.708], ["Cu", -3.348, 10.389, 15.662], ["Cu", -2.366, 5.555, 15.789], ["Cu", 10.822, 3.119, 15.746], ["Cu", 5.864, 7.126, 15.641], ["Cu", 8.95, 1.568, 15.565], ["Cu", 0.786, 11.215, 15.534], ["Cu", 1.708, 6.31, 15.565], ["Cu", 5.383, 9.514, 15.642], ["Cu", -2.829, 7.997, 15.662], ["Cu", 11.214, 0.703, 15.805], ["Cu", 3.522, 7.917, 15.787], ["Cu", 6.312, 4.739, 15.76], ["Cu", -1.032, 9.646, 15.751], ["Al", 0.231, 2.289, 14.896], ["Al", 7.686, 8.766, 14.99], ["Al", 8.592, 3.999, 14.907], ["Al", 3.1, 10.353, 14.944], ["Al", 4.04, 5.555, 14.89], ["Al", 4.791, 0.745, 14.872], ["Al", -0.557, 7.191, 14.997], ["Al", 3.074, 2.859, 13.557], ["Al", -2.416, 9.298, 13.552], ["Al", -1.537, 4.43, 13.55], ["Al", 5.844, 10.876, 13.56], ["Al", 6.761, 6.044, 13.548], ["Al", 7.602, 1.27, 13.491], ["Al", 2.168, 7.7, 13.56], ["Al", 2.096, 0.25, 13.555], ["Al", -3.284, 6.619, 13.568], ["Al", 10.383, 1.823, 13.545], ["Al", 4.929, 8.225, 13.554], ["Al", 5.812, 3.437, 13.561], ["Al", 0.351, 9.838, 13.54], ["Al", 1.256, 5.023, 13.504], ["Al", 4.862, 0.749, 12.188], ["Al", -0.578, 7.169, 12.236], ["Al", 0.288, 2.34, 12.197], ["Al", 7.688, 8.762, 12.228], ["Al", 8.57, 3.948, 12.211], ["Al", 3.127, 10.357, 12.22], ["Al", 4.012, 5.541, 12.202], ["Cu", 4.435, 3.149, 11.451], ["Cu", -1.02, 9.569, 11.464], ["Cu", -0.139, 4.754, 11.453], ["Cu", -5.586, 11.166, 11.467], ["Cu", 8.136, 6.357, 11.469], ["Cu", 9.008, 1.54, 11.446], ["Cu", 3.558, 7.951, 11.476], ["Cu", 2.149, 3.939, 11.467], ["Cu", -3.304, 10.37, 11.459], ["Cu", -2.415, 5.555, 11.468], ["Cu", 11.285, 0.73, 11.461], ["Cu", 5.853, 7.157, 11.456], ["Cu", 6.717, 2.352, 11.456], ["Cu", 1.272, 8.76, 11.456], ["Al", 5.046, 7.601, 17.831], ["Al", -0.39, 5.252, 17.85], ["Cu", 4.437, 3.143, 15.752], ["Al", 4.217, 1.697, 17.809], ["Al", -0.761, 2.243, 17.807], ["Cu", -0.117, 4.689, 15.567], ["Cu", 1.271, 8.795, 15.724], ["Cu", 8.172, 6.373, 15.653], ["Al", 2.113, 3.935, 16.029], ["Al", 9.722, 3.974, 17.812], ["Al", 4.704, 4.482, 17.852], ["Al", 1.548, 0.459, 17.873], ["Cu", -5.649, 11.175, 15.696], ["Al", 9.29, 1.11, 17.864], ["Al", 0.24, 11.002, 17.837], ["Al", 6.333, 4.332, 22.414], ["Al", 1.695, 7.989, 22.502], ["Al", 1.294, 5.025, 22.435], ["Al", -3.403, 8.557, 22.482], ["Al", -1.385, 3.83, 22.51], ["Al", 11.347, 1.023, 24.304], ["Al", 6.758, 7.29, 22.496], ["Cu", 7.222, 0.221, 24.632], ["Cu", 1.3, 9.059, 24.649], ["Cu", 2.315, 4.241, 24.564], ["Cu", 2.698, 1.789, 24.493], ["Cu", -2.318, 5.789, 24.556], ["Cu", 0.765, 0.261, 24.614], ["Cu", 5.453, 9.826, 24.593], ["Cu", 6.383, 5.013, 24.718], ["Cu", -2.695, 8.222, 24.711], ["Cu", 1.743, 6.615, 24.59], ["Cu", -3.256, 10.603, 24.618], ["Cu", 8.22, 6.682, 24.558], ["Cu", -1.873, 3.357, 24.813], ["Cu", 3.592, 8.17, 24.579], ["Al", 4.862, 0.959, 25.84], ["Al", -0.479, 7.407, 25.443], ["Al", 0.479, 2.643, 25.447], ["Al", -5.074, 9.039, 25.384], ["Al", 8.716, 4.307, 25.47], ["Al", 3.162, 10.592, 25.397], ["Al", 4.073, 5.794, 25.501], ["Al", 7.72, 1.495, 26.857], ["Al", 2.239, 7.941, 26.764], ["Al", 3.101, 3.118, 26.78], ["Al", -2.361, 9.545, 26.826], ["Al", -1.412, 4.766, 26.785], ["Al", 5.925, 11.131, 26.776], ["Al", 6.863, 6.358, 26.787], ["Al", 0.47, 10.133, 26.831], ["Al", 1.339, 5.293, 26.754], ["Al", 2.146, 0.496, 26.755], ["Al", -3.226, 6.884, 26.756], ["Al", 10.46, 2.087, 26.846], ["Al", 4.99, 8.501, 26.768], ["Al", 5.901, 3.727, 26.862], ["Al", 3.195, 10.642, 28.104], ["Al", 4.062, 5.831, 28.162], ["Al", 4.957, 1.012, 28.376], ["Al", -0.484, 7.411, 28.148], ["Al", 0.399, 2.605, 28.137], ["Al", -5.076, 9.039, 28.103], ["Al", 8.642, 4.22, 28.151], ["Cu", 9.09, 1.809, 28.915], ["Cu", 3.637, 8.237, 28.867], ["Cu", 4.498, 3.435, 28.904], ["Cu", -0.94, 9.805, 28.9], ["Cu", -0.055, 5.011, 28.876], ["Cu", 0.816, 0.2, 28.879], ["Cu", 8.213, 6.639, 28.873], ["Cu", 6.808, 2.634, 28.911], ["Cu", 1.356, 9.025, 28.888], ["Cu", 2.222, 4.218, 28.884], ["Cu", -3.236, 10.629, 28.892], ["Cu", -2.339, 5.825, 28.882], ["Cu", 11.376, 1.001, 28.877], ["Cu", 5.923, 7.431, 28.882], ["Al", 9.055, 5.616, 22.482], ["Al", 3.605, 3.161, 22.465], ["Cu", 9.081, 1.818, 24.697], ["Al", 1.913, 10.957, 22.423], ["Al", 3.144, 0.257, 22.361], ["Cu", 4.569, 3.353, 24.745], ["Cu", 5.888, 7.399, 24.711], ["Cu", -0.045, 4.958, 24.546], ["Al", 6.82, 2.604, 24.505], ["Al", 0.891, 2.008, 22.547], ["Al", 8.697, 2.544, 22.409], ["Al", -0.705, 9.823, 22.465], ["Cu", -0.957, 9.917, 24.805], ["Al", 6.951, 10.347, 22.487], ["Al", 4.401, 9.134, 22.457], ["Al", -1.117, 6.759, 22.573], ["Al", 3.972, 6.18, 22.684], ["Cu", 5.071, 1.116, 23.533]]}, "run_times": ["r²SCAN relaxation of a bulk crystal, in our DFT code, 2 runs (6 atoms): 15 to 16 s each on 16 vCPUs (AMD EPYC).", "r²SCAN relaxation of a bulk crystal, in our DFT code (2 atoms): 5 s on 8 vCPUs (AMD EPYC).", "r²SCAN relaxation of the bulk crystals on their common plane lattice, in our DFT code (2 atoms): 103 s on 16 vCPUs (AMD EPYC).", "search for the stack's forms with the learned potentials PET-MAD-XS and PET-MAD, 10 runs (281 to 317 atoms): 2,793 to 11,009 s each on 16 vCPUs (AMD EPYC, Intel Xeon).", "r²SCAN relaxation of the stack, in our DFT code, 30 runs (287 to 329 atoms): 24 to 104 s each on one H100.", "r²SCAN single point of a strained bulk crystal, in our DFT code, 2 runs (6 atoms): 66 to 69 s each on 16 vCPUs (AMD EPYC).", "search at one count of a lead's atoms with the learned potentials PET-MAD-XS and PET-MAD, 6 runs (281 to 329 atoms): 426 to 2,845 s each on 16 vCPUs (AMD EPYC, Intel Xeon).", "r²SCAN single point, in our DFT code, 8 runs (112 to 314 atoms): 43 to 571 s each on one H100.", "r²SCAN relaxation of one of the parted halves, in our DFT code, 4 runs (112 to 187 atoms): 13 to 61 s each on one H100.", "PBEsol relaxation of a bulk crystal, in our DFT code, 2 runs (6 atoms): 12 to 13 s each on 16 vCPUs (AMD EPYC).", "PBEsol single point, in our DFT code, 6 runs (112 to 314 atoms): 24 to 64 s each on one H100.", "RPBE relaxation of a bulk crystal, in our DFT code, 2 runs (6 atoms): 21 s each on 16 vCPUs (AMD EPYC).", "RPBE single point, in our DFT code, 6 runs (112 to 314 atoms): 26 to 97 s each on one H100.", "PBEsol single point of a strained bulk crystal, in our DFT code, 2 runs (6 atoms): 44 to 45 s each on 16 vCPUs (AMD EPYC, Intel Xeon).", "RPBE single point of a strained bulk crystal, in our DFT code, 2 runs (6 atoms): 44 to 86 s each on 16 vCPUs (AMD EPYC, AMD EPYC 9755).", "r²SCAN transmission in our DFT code, 3 runs (503 to 524 atoms): 605 to 1,505 s each on one H100.", "PBEsol transmission in our DFT code, 2 runs (503 to 524 atoms): 273 to 1,111 s each on one H100.", "LDA transmission in our DFT code (524 atoms): 1,425 s on one H100.", "LAK transmission in our DFT code (503 atoms): 731 s on one H100."]}